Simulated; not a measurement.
{"formula": "Bi2P4O13", "space_group": "C2/c", "property": "point defect", "of": {"defect": "Pb on Bi's site"}, "method": {"name": "r²SCAN supercell at one k-point, searched from several starting structures in PBEsol, corrected for its size, and set against HSE06's band edges", "program": "VASP 6.6.1, with our DFT code for the band edges and the permittivity, and pydefect 0.10.1 for the correction", "known_error": "Twenty-four acceptors' levels were 0.26 eV from measured ones on average, and mostly too deep; formation energies were 0.5 eV off for Schottky and Frenkel pairs, nearly all in halides, and a like calculation of neutral oxygen vacancies was 0.8 eV off."}, "notes": ["Charges from +1 to −1 were calculated, in a supercell of 114 atoms whose images lie 12.0 Å apart. There, at one mean-value k-point, away from Γ, VASP relaxed nine defect structures with PBEsol, and then, with r²SCAN, the best at each charge that the defect held. A relaxation stops, often at its first step in the second functional, once it is predicted to gain under 4 meV more in the first or 8 meV in the second, and that gain is counted. One that runs out of steps may have up to 50 meV left. The size correction (after Kumagai and Oba) uses a static permittivity of 10.0 to 17.5 by axis.", "The band edges are HSE06's, by our DFT code, 6.3 eV apart. Aligned by the mean electrostatic potential, HSE06's valence-band top lies 0.78 eV below r²SCAN's, and its conduction-band bottom 0.23 eV above r²SCAN's, whose gap is 5.32 eV with the supercell's settings. These values leave out spin–orbit coupling, which narrows the ground state's gap by 1.00 eV. Unless it is said below, a deep level stays put while those edges move, so its depth changes by that edge's shift.", "Only the nearest neighbours are listed, so longer bonds may be left out.", "The remaining notes are on the crystal's structure and ground state.", "With spin–orbit coupling a gap in r²SCAN is usually too narrow, so it needn't be nearer the real one than the gap without."], "caution": "Some of these results are doubtful; see the notes after them.", "structure": {"cell": {"a": 12.035, "b": 6.906, "c": 13.291, "beta": 106.4}, "sites": [["Bi", "8f", 0.1963, -0.0003, 0.0597], ["P", "8f", 0.0105, 0.3569, 0.3632], ["P", "8f", 0.2303, 0.4942, 0.1592], ["O", "4e", 0, 0.267, 0.25], ["O", "8f", 0.0018, 0.1941, 0.4343], ["O", "8f", 0.0966, 0.4994, 0.1569], ["O", "8f", 0.112, 0.4926, 0.3935], ["O", "8f", 0.1999, 0.0061, 0.7272], ["O", "8f", 0.2476, 0.1802, 0.9025], ["O", "8f", 0.249, 0.3276, 0.5988]], "relaxed_in": "r²SCAN", "starting_structure": "a measured one from the Crystallography Open Database"}, "values": {"stable_charges": null, "transition_levels": null, "formation_energy_with_fermi_level_at_valence_band_top_eV": null, "formation_energy_with_fermi_level_in_mid_gap_eV": null}, "ground_state": {"method": "r²SCAN", "program": "our DFT code", "energy_above_hull_meV_per_atom": 0, "magnetic_order": "none"}, "notes_on_the_results": {"notes": ["The defect's levels aren't settled, since at a charge of 0 a run didn't finish or didn't settle.", "The study goes on without counting those runs of the defect, so none of the numbers below is settled. As the Fermi level rises through the gap, the defect's charge goes from +1 to 0, then −1. (+1/0) isn't settled: it comes out 1.19 eV above the valence-band top and 5.15 eV below the conduction-band bottom, but would move towards the trapped hole's level by as much as that one is too deep. The crossing (+1/−1) doesn't depend on that, and lies 1.38 eV above the valence-band top. (0/−1) lies 1.58 eV above the valence-band top and 4.75 eV below the conduction-band bottom: its hole traps itself on a single Pb (one with 4 O neighbours). That comes from the closed shell's own orbital, counted from the band edge, which avoids the self-interaction that spreads such a carrier. This level moves with that edge, so HSE06's shift is no part of its depth. In our tests a carrier that spreads this far over its neighbours came out 0.2 to 0.3 eV too deep in a cell of the usual size. A missing state could only deepen the acceptor level.", "At a charge of −1, it has 8 O at 2.35 to 2.81 Å, where Bi had 8 O at 2.21 to 2.80 Å. At a charge of +1, it has 7 O at 2.18 to 2.46 Å, where Bi had 6 O at 2.21 to 2.66 Å (of which 1 O is now 3.12 Å away). At a charge of 0 the defect has the trapped hole. 45% of its orbital is on one Pb, with 21% in all on three O nearby. The Pb's 4 bonds to O, of 2.35 to 2.52 Å, shorten by between 0.11 and 0.17 Å. The Pb moves 0.20 Å relative to those neighbours.", "Formation energy, not settled: −0.08 eV with the Fermi level in mid-gap (0.33 eV at the valence-band top and −3.24 eV at the conduction-band bottom), under the conditions of growth that favour the defect most, with chemical potentials, counted from the elements at 0 K, of −2.74 eV for Pb and −2.95 eV for Bi, in equilibrium with O₂ gas at 1000 K and 1 bar and solid PbP₂O₆ from the Materials Project. Where the energy is below zero, the defect would form until it had moved the Fermi level.", "At a charge of 0 the defect can capture an electron from the conduction-band bottom, which frees 4.75 eV. Its luminescence isn't settled, since its levels aren't, so these numbers are only for information. The atoms then move, by 3.7 amu^½ Å in mass-weighted distance, and give 1.14 eV to phonons, so the emission peaks at 3.62 eV. Of that relaxation, 0.42 eV is the correction for the cell's size, mostly for the ions' polarisation beyond it. The motion and its forces are only those within the cell. By the forces that set off that motion, the phonons' mean energy is 78 meV, and so the Huang–Rhys factor is 15. That makes the band 0.70 eV wide at half its height in the cold, and 0.74 eV at 300 K. The two states' parabolas cross 2.9 eV up, which is the classical barrier to capture without light. Any error in HSE06's gap passes into these energies.", "At a charge of 0 at least one starting structure didn't settle, or rearranged the whole cell, and is left out. Spin–orbit coupling is left out, and could move a level in the 6p shell of Pb by half an eV or more, though hardly one in its 6s shell.", "The remaining notes are on the crystal's structure and ground state.", "Without spin–orbit coupling, a wide gap in r²SCAN of an oxide of Bi is typically within about 10% of the measured edge of absorption."]}, "run_times": {"this_property": ["Our DFT code, r²SCAN single point (38 atoms, 24 k-points): 23 s on 4 vCPUs (AMD EPYC).", "Our DFT code, r²SCAN single point (38 atoms, 72 k-points): 15 s on 16 vCPUs (AMD EPYC).", "Our DFT code, HSE06 single point with band energies (38 atoms, 15 k-points, bands at 5 k-points): 4.8 min on 16 vCPUs (AMD EPYC).", "Our DFT code, r²SCAN single point with band energies (38 atoms, 50 k-points, bands at 4 k-points): 34 s on 4 vCPUs (Intel Xeon 6975P-C).", "Our DFT code, r²SCAN DFPT Γ-point phonons, permittivity and Born charges with their ground state (38 atoms, 24 k-points, further k-points of its own for the field's response): 2.4 min on 16 vCPUs (AMD EPYC).", "pydefect, finite-size charge corrections, 17 runs: 2 to 6 s each on 4 vCPUs, summing to 49 s.", "Its runs, timed or not, include those on the perfect crystal, and any on an element, but not those behind its hull of competing phases."]}}